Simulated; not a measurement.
{"formula": "BaYb2CuO5", "space_group": "Pnma", "property": "relaxed structure and ground state", "method": {"name": "r²SCAN+D3", "program": "dft", "in_general": "The crystal is relaxed with density functional theory in a plane-wave PAW code, using r²SCAN+D3, with spin. That is r²SCAN, a meta-GGA functional, with the D3(BJ) correction for dispersion forces. DFT starts from a learned potential's guess (PET-MAD or PET-OMat) where that lies near the starting structure, and from the starting structure too where the guess goes far. A few collinear magnetic orders are tried wherever a moment survives, and the relaxation keeps the starting symmetry unless such an order lowers it. All this is at 0 K, for perfectly ordered crystals, without zero-point energy, spin–orbit coupling or a Hubbard U. D3 adds an attraction between pairs of atoms, whose strength goes by their elements and their numbers of neighbours. It is used with Becke–Johnson damping and without its three-body term. D4 has one, but its pair terms differ too, since they depend on charges and have other fitted numbers. In the binding between layers, chains or molecules, that difference outweighed the triples in about half of 38 crystals that we compared. For some elements the pairs' strength can change abruptly with the number of neighbours, which put steps of up to 75 meV per atom in the energies of their measured crystals as we scaled the cells. Such steps turned up with Cr, Mn, Fe, Co, Ni, Ge, Mo, Tc, Ru, Pd, In, Sn, W, Re, Tl and Pb, though seldom with some of them.", "caveats": ["r²SCAN binds trivalent Yb too weakly, by about 0.6 eV for each Yb atom beyond its usual error, and divalent YbCl₂ by 0.4, in our tests against measurement. It also puts Yb's filled 4f levels too high, which narrows the gap of a compound of divalent Yb or closes it.", "r²SCAN binds monovalent Cu in oxides too weakly against divalent Cu and the metal, by about 0.1 eV for each Cu atom in our test against measurement. So it makes Cu₂O unstable against CuO and Cu, though the real one is stable."]}, "notes": ["r²SCAN binds trivalent Yb too weakly, by about 0.6 eV for each Yb atom beyond its usual error, and divalent YbCl₂ by 0.4, in our tests against measurement. It also puts Yb's filled 4f levels too high, which narrows the gap of a compound of divalent Yb or closes it. r²SCAN binds monovalent Cu in oxides too weakly against divalent Cu and the metal, by about 0.1 eV for each Cu atom in our test against measurement. So it makes Cu₂O unstable against CuO and Cu, though the real one is stable."], "structure": {"cell": {"a": 11.987, "b": 5.578, "c": 7.044}, "sites": [["Ba", "4c", 0.0958, 0.25, 0.0695], ["Yb", "4c", 0.2127, 0.25, 0.6161], ["Yb", "4c", 0.4263, 0.25, 0.8965], ["Cu", "4c", 0.3392, 0.25, 0.2829], ["O", "4c", 0.3989, 0.25, 0.5831], ["O", "8d", 0.0677, 0.5052, 0.6642], ["O", "8d", 0.228, 0.0033, 0.3581]], "relaxed_in": "r²SCAN+D3", "starting_structure": "a measured one from the Crystallography Open Database", "before_relaxation": {"space_group": "Pnma", "cell": {"a": 12.065, "b": 5.615, "c": 7.057}, "sites": [["Ba", "4c", 0.0952, 0.25, 0.0708], ["Yb", "4c", 0.2116, 0.25, 0.6176], ["Yb", "4c", 0.4262, 0.25, 0.8972], ["Cu", "4c", 0.3406, 0.25, 0.2874], ["O", "4c", 0.3989, 0.25, 0.5847], ["O", "8d", 0.0671, 0.5065, 0.6649], ["O", "8d", 0.2279, 0.0025, 0.3594]]}}, "values": {"volume_Å3_per_atom": 13.08, "density_g_per_cm3": 8.84, "formation_energy_eV_per_atom": -2.812, "band_gap_eV": 0.28, "least_direct_gap_eV": 0.46, "magnetic_order": "ferrimagnetic", "net_spin_moment_μB_per_formula_unit": 1.0, "largest_atomic_spin_moment_μB": 0.93}, "measured": ["Measured at an unlisted temperature: a = 12.065 Å, b = 5.615 Å and c = 7.057 Å (Salinas-Sanchez et al., Journal of Solid State Chemistry, 1992; COD 1006056). The relaxed volume is 1.5% smaller. In the measured cell, the relaxed fractional coordinates put every atom within 0.04 Å of its measured place."], "notes_on_the_results": {"notes": ["Relaxed BaYb₂CuO₅: space group Pnma, 36 atoms in the primitive cell, 13.08 Å³ per atom, 8.84 g/cm³", "Neighbours: Ba has 11 O at 2.59 to 3.21 Å. Yb1 has 7 O at 2.24 to 2.33 Å. Yb2 has 7 O at 2.23 to 2.34 Å and 1 Cu at 2.92 Å. Cu has 5 O (2 at 1.95, 2 at 1.99 and 1 at 2.23 Å) and 2 Yb at 2.79 and 2.92 Å [CuO₅ square pyramid]. O1 has 2 Yb at 2.23 and 2.24 Å, 1 Cu at 2.23 Å and 3 Ba (1 at 2.59 and 2 at 2.79 Å). O2 and O3 have 1 Cu at 1.95 to 1.99 Å, 3 Yb at 2.25 to 2.34 Å and 2 Ba at 2.92 to 3.21 Å. The shortest Yb–Yb distance is 3.23 Å, Ba–Cu 3.25 Å, Ba–Yb 3.49 Å and Ba–Ba 3.74 Å.", "Formation energy: −2.812 eV per atom, from bcc Ba (space group Im-3m), fcc Yb (space group Fm-3m), fcc Cu (space group Fm-3m) and O₂ molecules.", "Magnetism: undecided, since the lowest states are too close to rank with confidence. One has opposed spins and no net moment, and the results here are for another, which is ferrimagnetic, with a net moment of 1.00 μB per formula unit (μ₀M = 0.099 T). Yb spins are opposed in all of the Yb1–Yb2 pairs at 3.23 Å and in all at 3.43 Å. The moments within atomic spheres, whose radii are about 0.4 of each atom's shortest bond and so grow with it, are Yb1 0.93, Yb2 −0.87, Cu 0.60, O2 0.08, O3 0.10 μB.", "This is the lowest state found from 56 collinear starts. On the structure relaxed from parallel spins, rougher runs with fewer k-points give the states these energies in meV per Yb or Cu atom, by the share of pairs that are opposed: this order (none of Cu–Cu at 4.98 Å, all of Yb1–Yb2 at 3.23 Å, none of Yb1–Yb1 at 4.58 Å and none of Cu–Yb1 at 2.79 Å), 0; all of Cu–Cu at 4.98 Å, none of Yb1–Yb2 at 3.23 Å, all of Yb1–Yb1 at 4.58 Å and none of Cu–Yb1 at 2.79 Å, +0.4; none of Cu–Cu at 4.98 Å, half of Yb1–Yb2 at 3.23 Å, half of Yb1–Yb1 at 4.58 Å and half of Cu–Yb1 at 2.79 Å, +0.5; Cu opposed to Yb (none of Cu–Cu at 4.98 Å, none of Yb1–Yb2 at 3.23 Å, none of Yb1–Yb1 at 4.58 Å and all of Cu–Yb1 at 2.79 Å), +1.6. Some spins of a parallel start turned over by themselves, so there is no relaxed parallel state to compare with. The list leaves out further states, from +0.8 up.", "Band gap (r²SCAN+D3): 0.28 eV, from the top of the valence bands at the zone-boundary point k = (0, 0.5, 0) in the majority spin to the bottom of the conduction bands at Γ in the other. The least direct gap within one spin is 0.46 eV, at the zone-boundary point k = (0, 0.5, 0). Here k is in the reciprocal axes of the conventional cell."]}, "run_times": {"this_calculation": ["The learned potential PET-MAD, first guess at the structure, which DFT may not use (36 atoms): 11 s on 4 vCPUs (Intel Xeon).", "r²SCAN+D3 single point, with its SCF unconverged (36 atoms, 16 k-points, spin-polarised): 14 min on 4 vCPUs (Intel Xeon).", "r²SCAN+D3 single point, with its SCF unconverged, 4 runs (spin-polarised, light settings): from 5.2 min (36 atoms, 36 k-points) to 21 min (72 atoms, 16 k-points) on 16 vCPUs, summing to 54 min.", "r²SCAN+D3 single point, 56 runs (spin-polarised): from 61 s (36 atoms, 32 k-points, light settings) to 43 min (36 atoms, 36 k-points, light settings) on 16 vCPUs, summing to 8.9 h.", "r²SCAN+D3 single point (36 atoms, 36 k-points, light settings): 1.9 min on 4 vCPUs (Intel Xeon).", "r²SCAN+D3 single point, 4 runs (72 atoms, 16 k-points, spin-polarised, light settings): 19 to 33 min each on 32 vCPUs, summing to 96 min.", "r²SCAN+D3 relaxation, with its SCF unconverged (36 atoms, 105 k-points, spin-polarised): 5.1 min on 16 vCPUs (AMD EPYC).", "r²SCAN+D3 relaxation (36 atoms, 105 k-points, spin-polarised, 8 steps): 31 min on 32 vCPUs (AMD EPYC).", "r²SCAN+D3 single point with band energies, 3 runs (36 atoms, 80 k-points, spin-polarised): from 3.0 min (bands at 20 k-points) to 7.9 min (bands at 88 k-points) on 16 vCPUs, summing to 15 min.", "s-dftd3, D3 dispersion energies at several volumes (36 atoms): 2 s on 4 vCPUs (AMD EPYC).", "Together these used 231 vCPU-hours."]}}